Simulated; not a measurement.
{"formula": "MnBr2", "space_group": "P-3m1", "property": "relaxed structure and ground state", "method": {"name": "LAK", "program": "VASP 6.6.1", "in_general": "The crystal is relaxed with density functional theory in VASP, a plane-wave PAW code, using LAK, a meta-GGA functional, with spin. DFT starts from a learned potential's guess (PET-MAD or PET-OMat) where that lies near the starting structure, and from the starting structure too where the guess goes far. A few collinear magnetic orders are tried wherever a moment survives, and the relaxation keeps the starting symmetry unless such an order lowers it. All this is at 0 K, for perfectly ordered crystals, without zero-point energy, spin–orbit coupling, a Hubbard U or long-range dispersion forces. VASP gives the energies, forces and stresses, and our own optimiser moves the atoms and the cell, with the stress corrected for the finite cutoff."}, "values": {"volume_Å3_per_atom": 27.97, "density_g_per_cm3": 4.25, "formation_energy_eV_per_atom": -1.282, "band_gap_eV": 3.48, "least_direct_gap_eV": 3.52, "magnetic_order": "antiferromagnetic", "net_spin_moment_μB_per_formula_unit": 0.0, "largest_atomic_spin_moment_μB": 4.54}, "structure": {"cell": {"a": 3.924, "c": 6.292}, "sites": [["Mn", "1a", 0, 0, 0], ["Br", "2d", "1/3", "2/3", 0.24]], "relaxed_in": "LAK", "starting_structure": "a calculated one from the Materials Project", "before_relaxation": {"space_group": "P-3m1", "cell": {"a": 3.871, "c": 6.483}, "sites": [["Mn", "1a", 0, 0, 0], ["Br", "2d", "1/3", "2/3", 0.2321]]}}, "notes_on_the_results": {"notes": ["Relaxed MnBr₂: space group P-3m1, 3 atoms in the primitive cell, 27.97 Å³ per atom, 4.25 g/cm³", "Neighbours: Mn has 6 Br at 2.72 Å [MnBr₆ octahedron]. Br has 3 Mn at 2.72 Å. The shortest Mn–Mn distance is 3.92 Å.", "The strongest bonds, judged by their lengths, form layers, and the shortest contact between those is Br–Br at 3.98 Å.", "DFT ends in this structure both from the starting structure and from a learned potential's guess.", "Formation energy: −1.282 eV per atom, from antiferromagnetic δ-Mn (space group Im-3m, not its usual form) and solid Br₂ (space group Cmce).", "Magnetism: antiferromagnetic, with no net moment. Spins are opposed in 2/3 of the Mn–Mn pairs at 3.92 Å. The moments within atomic spheres, whose radii are about 0.4 of each atom's shortest bond and so grow with it, are Mn ±4.54, Br ±0.03 μB.", "This is the lowest state found from six collinear starts. On the structure relaxed from parallel spins, rougher runs with fewer k-points give the states these energies in meV per Mn, by the share of Mn–Mn pairs that are opposed: this order (2/3 at 3.93 Å, all at 6.29 Å and 1/3 at 6.80 Å), −2.8; 2/3 at 3.93 Å, none at 6.29 Å and 1/3 at 6.80 Å, −2.2; none at 3.93 Å, all at 6.29 Å and none at 6.80 Å, −1.2; 2/3 at 3.93 Å, none at 6.29 Å and 2/3 at 6.80 Å, −1.2; parallel, 0. With each relaxed and with the full k-points, this state lies 2.3 meV per Mn below parallel spins. The list leaves out further states, from −0.9 up.", "Band gap (LAK): 3.48 eV, indirect. The least direct gap is 3.52 eV. That is in the zone of the magnetic cell, which is 4 times as large as the crystal's primitive cell and folds its bands."]}, "run_times": {"this_calculation": ["VASP, LAK single point, 11 runs (spin-polarised, light settings): from 43 s (3 atoms, 72 k-points) to 14 min (12 atoms, 48 k-points) on 4 vCPUs, summing to 33 min.", "The learned potential PET-OMat, finite-difference Hessian to precondition DFT's relaxation, 7 runs: from 5 s (3 atoms) to 12 s (12 atoms) on 4 vCPUs, summing to 64 s.", "VASP, LAK relaxation, 3 runs (3 atoms, spin-polarised): from 3.7 min (75 k-points, 3 steps) to 11 min (75 k-points, 8 steps) on 4 vCPUs (Intel Xeon), summing to 20 min.", "VASP, LAK relaxation, 4 runs (spin-polarised, 3 steps): from 2.7 min (3 atoms, 288 k-points) to 22 min (12 atoms, 72 k-points) on 16 vCPUs (AMD EPYC), summing to 39 min.", "VASP, LAK single point with band energies (12 atoms, 72 k-points, bands at 153 k-points, spin-polarised): 37 min on 16 vCPUs (AMD EPYC).", "Together these used 24 vCPU-hours."]}}